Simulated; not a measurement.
{"formula": "ZnO", "space_group": "P6_3mc", "property": "point defect", "of": {"defect": "O vacancy", "site": ["O", "2b", "1/3", "2/3", 0.292]}, "method": {"name": "r²SCAN supercell at one k-point, searched from several starting structures in PBEsol, corrected for its size, and set against HSE06's band edges", "program": "VASP 6.6.1, with our DFT code for the band edges and the permittivity, and pydefect 0.10.1 for the correction", "known_error": "Seven anion vacancies' levels were 0.6 eV from measured ones on average; formation energies were 0.5 eV off for Schottky and Frenkel pairs, nearly all in halides, and a like calculation of neutral oxygen vacancies was 0.8 eV off."}, "notes": ["Charges from +2 to 0 were calculated, in a supercell of 108 atoms whose images lie 9.7 Å apart. There, at one mean-value k-point, away from Γ, VASP relaxed nine defect structures with PBEsol, and then, with r²SCAN, the best at each charge that the defect held. A relaxation stops, often at its first step in the second functional, once it is predicted to gain under 4 meV more in the first or 8 meV in the second, and that gain is counted. One that runs out of steps may have up to 50 meV left. The size correction (after Kumagai and Oba) uses a static permittivity of 9.1 to 9.4 by axis. Of three sites it is on the one that is lowest at a charge of +2, by 0.04 and 0.09 eV in PBEsol. Its other charges were started only there, and on another site its levels may differ.", "The remaining notes are on the crystal's structure and ground state.", "A crystal with this formula and space group has been made, but this one began from another, predicted structure, and needn't have the same arrangement of atoms.", "The gap of an oxide of Zn, Cd, In or tetravalent Sn in r²SCAN is often half the real one."], "caution": "Some of these results are doubtful; see the notes after them.", "structure": {"cell": {"a": 3.224, "c": 15.732}, "sites": [["Zn", "2a", 0, 0, 0], ["Zn", "2b", "1/3", "2/3", 0.1665], ["Zn", "2b", "1/3", "2/3", 0.8333], ["O", "2a", 0, 0, 0.1252], ["O", "2b", "1/3", "2/3", 0.292], ["O", "2b", "1/3", "2/3", 0.9588]], "relaxed_in": "r²SCAN", "starting_structure": "a calculated one from the Open Quantum Materials Database"}, "values": {"host_band_gap_eV": 2.44, "stable_charges": [2, 0], "further_charges_may_be_stable": true, "transition_levels": [{"charges": "+2/0", "above_valence_band_eV": 1.46, "below_conduction_band_eV": 0.98}], "formation_energy_with_fermi_level_at_valence_band_top_eV": {"+2": -2.17, "+1": -0.46, "0": 0.75}, "formation_energy_with_fermi_level_in_mid_gap_eV": 0.27, "growth_for_these_energies": {"favours_the_defect": "most", "chemical_potentials_from_elements_at_0_K_eV": {"O": -3.26}, "in_equilibrium_with": ["elemental Zn"]}, "opposite_growth": {"chemical_potentials_from_elements_at_0_K_eV": {"O": -1.1}, "in_equilibrium_with": ["O₂ gas at 1000 K and 1 bar"], "adds_to_formation_energy_eV": 2.16}, "capture_of_a_carrier": {"charge_before": 1, "captures": "electron", "zero_phonon_line_eV": 1.23, "relaxation_energy_eV": 0.91, "mean_phonon_energy_meV": 30, "huang_rhys_factor": 30.3, "classical_barrier_to_nonradiative_capture_eV": 0.03, "emission_peak_if_radiative_eV": null, "emission_width_at_300_K_eV": null}}, "ground_state": {"method": "r²SCAN", "program": "our DFT code", "energy_above_hull_meV_per_atom": 6, "magnetic_order": "none"}, "notes_on_the_results": {"notes": ["Aligned by the mean electrostatic potential, HSE06's valence-band top lies 0.91 eV below r²SCAN's, and its conduction-band bottom 0.37 eV above r²SCAN's, whose gap is 1.16 eV with the supercell's settings. Unless it is said below, a deep level stays put while those edges move, so its depth changes by that edge's shift.", "The level (+2/0) takes more than one electron at once (negative U), and there the charge +1 lies 0.25 eV higher.", "At a charge of +2, its 4 nearest Zn (at first 1.97 Å away) move about 0.4 Å outwards. At a charge of 0, its 4 nearest Zn (at first 1.97 Å away) move about 0.2 Å inwards.", "At a charge of +1 the defect can capture an electron from the conduction-band bottom, which frees 1.23 eV. The atoms then move, by 4.9 amu^½ Å in mass-weighted distance, and give 0.91 eV to phonons, so the emission peaks at 0.32 eV. Of that relaxation, 0.16 eV is the correction for the cell's size, mostly for the ions' polarisation beyond it. The motion and its forces are only those within the cell. By the forces that set off that motion, the phonons' mean energy is 30 meV, and so the Huang–Rhys factor is 30. That makes the band 0.39 eV wide at half its height in the cold, and 0.54 eV at 300 K. The two states' parabolas cross 0.03 eV up, which is the classical barrier to capture without light. Any error in HSE06's gap passes into these energies. This capture is at the level (+1/0), 1.21 eV above the valence-band top and 1.23 eV below the conduction-band bottom. That isn't among the levels above, since the state at a charge of +1 misses being stable by 0.25 eV where it comes nearest. In that state, with one unpaired electron, its 4 nearest Zn (at first 1.97 Å away) move about 0.05 Å outwards. Stiff modes rule the phonons' mean energy, so the Huang–Rhys factor is a lower bound. By these energies so much of what the capture frees goes to phonons that it would hardly give light, so its peak and width are only for information. In our tests in GaN, this method's emission peaks were 0.15 to 0.9 eV too low.", "No run was made at a negative charge, since the search stops where PBEsol shows no level of the defect's own for more electrons, so such a state isn't ruled out. Not every starting structure settled in the search for a distortion that traps an electron at a charge of +2, so a lower state at a charge of +1 may have been missed.", "O₂ is taken as no richer than at 1000 K and 1 bar, and all else is at 0 K. With the Fermi level less than 1.09 eV above the valence-band top its energy is below zero, so it would form until it had pushed the Fermi level back.", "HSE06 often makes so wide a gap too narrow, by a few tenths of an eV or, in the widest, by over 2 eV, so levels may lie further from one edge or both than is given, and one just inside the true gap may be missed. The edges' error also passes into the formation energies of charged states, and of those with a shallow or localised carrier.", "The remaining notes are on the crystal's structure and ground state.", "The crystal lies 6 meV per atom above another structure of this formula, a measured one (COD 2300450) in space group P6_3mc too but with its atoms arranged differently."]}, "run_times": {"this_property": ["Our DFT code, r²SCAN single point (12 atoms, 98 k-points): 8 s on 4 vCPUs (AMD EPYC).", "Our DFT code, HSE06 single point (12 atoms, 162 k-points): 40 s on 16 vCPUs (AMD EPYC).", "Our DFT code, r²SCAN single point with band energies (12 atoms, 162 k-points, bands at 4 k-points): 9 s on 4 vCPUs (AMD EPYC).", "Our DFT code, r²SCAN DFPT Γ-point phonons, permittivity and Born charges with their ground state (12 atoms, 200 k-points, 675-point k-mesh for the density and further k-points of its own for the field's response): 90 s on 16 vCPUs (AMD EPYC).", "pydefect, finite-size charge corrections, 9 runs: 2 to 4 s each on 4 vCPUs (AMD EPYC), summing to 26 s.", "Its runs, timed or not, include those on the perfect crystal, and any on an element, but not those behind its hull of competing phases."]}}